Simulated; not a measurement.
{"step": "CH2NH2* → CH2* + NH2*", "face": "Al₃Ti(110)", "about": "Part of a network of reactions for the thermal atomic layer deposition of Al3Ti on itself. The slab was cut from the crystal at rev-vdW-DF2's lattice (a = 3.833, c = 8.610 Å), and is 8.1 Å thick, with its lowest 57% of atoms held and Al outermost. In rev-vdW-DF2 it had the lowest surface energy of 23 endings of 9 low-index faces that aren't polar, each in its smallest cell, at chemical potentials midway between those of the film's equilibria with its two neighbouring solids. In rev-vdW-DF2's tests of this slab with Cl, CO and an adatom, a finer k-mesh than the energies' moved an energy of adsorption by up to 0.03 eV (1.9%), a wider cell (where the site was the same) by 0.007 eV (0.5%), and more held layers by 0.07 eV (4.5%), where the percentages are of those energies' mean size.", "method": "Plane-wave PAW DFT in our DFT code. rev-vdW-DF2 made the structures and vibrations, from starts that learned potentials proposed, and r²SCAN+rVV10, optB88-vdW and RPBE are single points on those structures. optB88-vdW is close kin to rev-vdW-DF2, so their agreement shows little, and RPBE has no dispersion, so it binds large fragments too weakly. A star marks what is adsorbed. Each fragment is alone in its cell on a clean face, where a film that grows is crowded and rough. Energies are electronic, with no zero-point energy unless they say so. The slab is Al66Ti18, with its lowest 48 atoms held, in a cell of 1.40 nm² by 25 Å, with a dipole correction. Its k-mesh is 2×2 shifted for structures and 3×3 shifted for energies, which are extrapolated from a Gaussian smearing of 0.2 eV. Each energy had a search for lower electronic states. rev-vdW-DF2's also tested for a magnet, and the other methods have spin only where it found one. Wavenumbers are with the slab held still, so by the reduced mass the stretch of a bond to one of its atoms is too low, by up to about half where that atom is much the lighter. Reactants and products are each at their lowest found, and apart, from runs that aren't among those timed here. Atoms count as bonded within 1.22 times the sum of their covalent radii plus 0.1 Å, and hollows of different stacking aren't told apart.", "search": "The learned potential PET-MAD began 18 scans and 40 guesses with the bonds half made, and refined the lowest, which it also tried at 24 other places. Another learned potential climbed from 32 copies of the lowest tops. DFT tried 2 of the lowest paths, and a lower one may exist. Moves between sites and conformers are taken to be faster than the step. One calculator jumped between all these structures, which is the likely cause of any warning on its trajectory's energy.", "known_errors": ["Against 15 barriers of small molecules on Ru, Rh, Ir and NiAl, derived from measurements (three are those of functionals that match molecular beams, one of them RPBE), the mean absolute error was 0.41 eV (46% of the mean size) in rev-vdW-DF2, 0.50 (55%) in r²SCAN+rVV10, 0.35 (39%) in optB88-vdW and 0.16 (18%) in RPBE. On average rev-vdW-DF2 put the 7 from the gas 0.56 eV (77%) too low, the 5 splittings on the surface 0.29 eV (31%) too low and the 3 recombinations 0.28 eV (22%) too high. In rev-vdW-DF2, 29 differences between them of over 0.2 eV (0.87 on average) were 58% off, and 86% had the right sign. So rev-vdW-DF2 missed our pass mark (0.2 eV and 25%, with differences under 50% off and 85% right in sign). RPBE met it. Trends between faces are barely tested. No measured case had a halogen, a precursor or a large ligand, or was on Mo or a silicide.", "A random 162 steps were searched again on PET-MAD alone, about three times as hard and from another seed. In rev-vdW-DF2 its top was over 0.1 eV lower (about 14% of a typical barrier) in 24, and that much higher in 11. Only 10 of the lower ones were converged saddles that lead to the products, and those were at most 0.5 eV lower.", "As a test of the program alone, VASP made r²SCAN+rVV10 single points on the same structures for 1099 steps of smaller fragments without spin. Its barriers differed from our DFT code's by a mean 0.004 eV (0.6% of their mean size), and by at most 0.03."], "outcome": "The top is a saddle that was converged on DFT's forces, with a negative curvature along its mode. DFT relaxations from its two sides gave the structures before and after it. Those could stop at 0.05 eV/Å, so either may be a shelf and no true minimum.", "top_above_the_reactants_eV": {"rev-vdW-DF2": 1.26, "r²SCAN+rVV10": 1.34, "optB88-vdW": 1.25, "RPBE": 1.46, "range": "0.21 eV, 16% of their mean size (0.09 eV without RPBE)"}, "reaction_energy_eV": {"rev-vdW-DF2": -0.76, "r²SCAN+rVV10": -0.85, "optB88-vdW": -0.82, "RPBE": -0.58, "range": "0.27 eV, 36% of their mean size (0.09 eV without RPBE)", "signs": "agree"}, "rates": {"about": "By transition-state theory, at kT/h over the highest in free energy of the top and the two sides, with no tunnelling, diffusion or count of equivalent paths. Where two fragments meet, a constant is per site, and is to be multiplied by both coverages. The adsorbate's atoms vibrate harmonically on a rigid slab, with imaginary modes and those under 50 cm⁻¹ raised to that, which understates the entropy of what is loosely bound.", "°C": [200, 300, 400], "forward": {"rev-vdW-DF2_zero_point_change_to_the_top_eV": -0.18, "rev-vdW-DF2_prefactor_over_the_top_at_300_°C_per_s": "1.9e+13", "log10_rate_constant_per_s": {"rev-vdW-DF2": [1.7, 3.8, 5.3], "r²SCAN+rVV10": [0.8, 3.1, 4.7], "optB88-vdW": [1.7, 3.8, 5.3], "RPBE": [-0.5, 2.0, 3.8], "range": [2.2, 1.8, 1.5], "range_without_RPBE": [0.9, 0.7, 0.6]}}, "backward": {"rev-vdW-DF2_zero_point_change_to_the_top_eV": -0.03, "rev-vdW-DF2_prefactor_over_the_top_at_300_°C_per_s": "1.9e+13", "log10_rate_constant_per_s": {"rev-vdW-DF2": [-8.0, -4.2, -1.6], "r²SCAN+rVV10": [-9.7, -5.6, -2.8], "optB88-vdW": [-8.5, -4.7, -2.0], "RPBE": [-8.2, -4.4, -1.7], "range": [1.7, 1.4, 1.2], "range_without_RPBE": [1.7, 1.4, 1.2]}}}, "in_rev-vdW-DF2": {"apart": {"CH2NH2*": "C to 1 Al; N to 1 Al", "CH2*": "C to 2 Al and 1 Ti", "NH2*": "N to 2 Al"}, "along_the_path": {"before": {"eV_against_the_top_on_the_structures_mesh": -1.28, "parting_C1–N4_Å": 1.51, "bonded": "C to 1 Al; N to 1 Al"}, "top": {"eV_against_the_top_on_the_structures_mesh": 0.0, "parting_C1–N4_Å": 2.19, "bonded": "C to 1 Al and 1 Ti; H to 1 Ti; N to 1 Al"}, "after": {"eV_against_the_top_on_the_structures_mesh": -1.88, "parting_C1–N4_Å": 2.98, "bonded": "C to 3 Al and 1 Ti; H to 1 Ti; N to 2 Al"}}, "at_the_top": {"bonds_to_the_slab_Å": {"C1–Al(s)": [1.98], "C1–Ti(s)": [2.3], "H2–Ti(s)": [2.01], "N4–Al(s)": [1.88]}, "own_bonds_Å": {"C1–H2": 1.13, "C1–H3": 1.1, "N4–H5": 1.02, "N4–H6": 1.02}, "bader_charge_e": -1.46, "bader_charges_e": {"C1": -0.94, "H2": 0.01, "H3": 0.06, "N4": -1.3, "H5": 0.35, "H6": 0.35}, "work_function_eV": {"clean": 4.3, "with_it": 3.88}, "d_band_centre_of_the_bonded_atoms_when_clean_eV": 1.23, "largest_move_of_a_slab_atom_Å": 0.33, "wavenumbers_cm-1": "374i 85 112 270 405 447 487 507 566 617 765 850 1391 1492 2566 3028 3371 3474", "structure_Å": "C1 0.00 0.00 0.93; H2 0.72 0.87 0.83; H3 -0.50 0.17 1.89; N4 1.56 -1.11 1.98; H5 1.13 -1.79 2.60; H6 2.09 -0.43 2.54; Ti(s) 0.49 0.81 -1.17; Al(s) -0.94 -1.42 -0.07; Al(s) 2.03 -1.51 0.20"}}, "run_times": ["a search for a fragment's poses with the learned potential PET-MAD (90 atoms): 113 s on 16 vCPUs (AMD EPYC).", "a search for a step's saddles with the learned potential PET-MAD (90 atoms): 926 s on 16 vCPUs (AMD EPYC).", "rev-vdW-DF2 search for a saddle and its ends in our DFT code, with the learned potential PET-MAD choosing the steps (90 atoms): 509 s on 16 vCPUs (AMD EPYC).", "rev-vdW-DF2 relaxation of a slab in our DFT code (84 atoms): 22 s on 16 vCPUs (AMD EPYC).", "rev-vdW-DF2 single point on a slab in our DFT code, with a search for lower electronic states, 3 runs (84 to 90 atoms): 16 to 300 s each on 16 vCPUs (AMD EPYC).", "r²SCAN+rVV10 single point on a slab in our DFT code, with a search for lower electronic states, 2 runs (84 to 90 atoms): 87 to 100 s each on 16 vCPUs (AMD EPYC).", "optB88-vdW single point on a slab in our DFT code, with a search for lower electronic states, 2 runs (84 to 90 atoms): 23 to 42 s each on 16 vCPUs (AMD EPYC).", "RPBE single point on a slab in our DFT code, with a search for lower electronic states, 2 runs (84 to 90 atoms): 21 to 29 s each on 16 vCPUs (AMD EPYC).", "searches for saddles and their ends with a learned potential, and not DFT (90 atoms): 23 s on one shared H100.", "rev-vdW-DF2 force constants of an adsorbate by finite differences in our DFT code (90 atoms): 669 s on 16 vCPUs (AMD EPYC)."]}